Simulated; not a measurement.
{"formula": "C12H10Eu2O16", "space_group": "P-1", "property": "relaxed structure and formation energy", "method": {"name": "r²SCAN+rVV10", "program": "dft", "known_error": "On molecular and organic crystals with hydrogen in our tests, none with a Hubbard U, it put 14 formation energies 0.1 eV per atom below their measured enthalpies, and made volumes 5% too small, on average. Its competing phases and elements may have used one too. Put on one zero, their energies agreed within 0.13 meV per atom in nine of ten, but about one magnetic run in fifty ended in another state."}, "notes": ["DFT took every step of the relaxation. No distortion of lower symmetry was looked for, except any that an order of spins or orbitals brings, so the crystal may be unstable against one.", "The hull is built from a list of measured and predicted phases of these elements, in the same method. Most of those were relaxed by a learned potential and then loosely by DFT, which in a few left the potential's cell as it was.", "The formula unit of a net moment is EuH₅C₆O₈.", "The formation energy leaves out zero-point energy, which matters with so much hydrogen.", "An organic compound can lie far above the hull and still keep, since its bonds change only over high barriers.", "The groups are judged by their atoms' distances, and leave out bonds to metals.", "A label such as H1 counts that element's sites, in the structure's order.", "Our list of phases has no other structure of this formula, so none was compared.", "r²SCAN puts Eu's filled 4f levels too high, which narrows the gap of a compound of divalent Eu or closes it, and its volume can be 5% too small. It also binds trivalent Eu too weakly, by about 0.6 eV for each Eu atom beyond its usual error, in our test against measurement.", "Beside the open 4f shell of trivalent Ce, Eu or Yb, the gap in r²SCAN+rVV10 usually opens at the 4f levels, and was 4 to 8 times too narrow in our tests on five oxides.", "r²SCAN+rVV10 can choose the wrong magnetic order, or give one to a crystal that really has none."], "caution": "Some of these results are doubtful; see the notes after them.", "structure": {"cell": {"a": 5.974, "b": 8.687, "c": 8.996, "alpha": 110.21, "beta": 111.67, "gamma": 90.86}, "sites": [["Eu", "2i", 0.2034, 0.1428, 0.3124], ["H", "2i", 0.0185, 0.163, 0.6027], ["H", "2i", 0.1602, 0.7692, 0.5316], ["H", "2i", 0.2936, 0.8627, 0.9712], ["H", "2i", 0.2504, 0.5075, 0.1679], ["H", "2i", 0.3084, 0.7673, 0.7895], ["C", "2i", 0.1897, 0.2041, 0.9337], ["C", "2i", 0.3572, 0.3547, 0.9693], ["C", "2i", 0.363, 0.5045, 0.0962], ["C", "2i", 0.3838, 0.5324, 0.5081], ["C", "2i", 0.4965, 0.3495, 0.8724], ["C", "2i", 0.4817, 0.8105, 0.2545], ["O", "2i", 0.0158, 0.8229, 0.5069], ["O", "2i", 0.0494, 0.1223, 0.778], ["O", "2i", 0.1903, 0.1675, 0.0566], ["O", "2i", 0.2029, 0.819, 0.8456], ["O", "2i", 0.187, 0.4362, 0.4211], ["O", "2i", 0.4199, 0.9261, 0.1995], ["O", "2i", 0.417, 0.6822, 0.6099], ["O", "2i", 0.4883, 0.1826, 0.5981]], "relaxed_in": "r²SCAN+rVV10", "before_relaxation": {"source": "a measured one from the Crystallography Open Database", "space_group": "P-1", "cell": {"a": 6.23, "b": 8.628, "c": 8.961, "alpha": 110.7, "beta": 110.27, "gamma": 91.49}, "sites": [["Eu", "2i", 0.1907, 0.145, 0.313], ["H", "2i", 0.014, 0.172, 0.584], ["H", "2i", 0.135, 0.772, 0.522], ["H", "2i", 0.255, 0.841, 0.934], ["H", "2i", 0.272, 0.5201, 0.1599], ["H", "2i", 0.275, 0.785, 0.804], ["C", "2i", 0.1851, 0.2076, 0.9362], ["C", "2i", 0.3543, 0.3574, 0.9702], ["C", "2i", 0.3637, 0.5123, 0.0957], ["C", "2i", 0.3926, 0.5373, 0.5111], ["C", "2i", 0.4926, 0.3443, 0.8733], ["C", "2i", 0.4963, 0.8214, 0.2579], ["O", "2i", 0.0289, 0.8183, 0.5087], ["O", "2i", 0.0528, 0.1246, 0.7823], ["O", "2i", 0.1821, 0.1752, 0.0607], ["O", "2i", 0.1943, 0.8113, 0.8381], ["O", "2i", 0.2032, 0.4432, 0.4337], ["O", "2i", 0.4064, 0.9291, 0.2004], ["O", "2i", 0.4304, 0.6918, 0.6061], ["O", "2i", 0.4362, 0.1621, 0.5893]]}}, "values": {"formation_energy_eV_per_atom": -1.19, "energy_above_hull_meV_per_atom": 90, "cohesive_energy_eV_per_atom": 5.35, "band_gap_eV": 0.29, "gap_is_direct": false, "least_direct_gap_eV": 0.31, "density_g_per_cm3": 2.95, "volume_Å3_per_atom": 10.04, "magnetic_order": "ferromagnetic", "kind_of_order_is_decided_in_this_method": false, "net_moment_μB_per_formula_unit": 6.0, "covalent_groups_of_non_metals_per_formula_unit": {"H2O": 4, "C10H2O8": 1, "C2O4": 1}, "dimensions_of_bonding": 3, "is_polar": false, "nearest_neighbours_Å": {"H–O": 0.97, "H–C": 1.09, "C–O": 1.24, "C–C": 1.39, "Eu–O": 2.36}, "neighbours": {"Eu": "8 O at 2.36 to 2.44 Å [EuO₈ triangular dodecahedron]", "H1 and H2": "1 O at 0.98 Å, facing 1 O at 1.68 to 1.74 Å (O–H···O 170 to 174°)", "H3 and H5": "1 O at 0.97 to 0.98 Å, facing 1 O at 1.78 to 1.88 Å (O–H···O 157 to 171°)", "H4": "1 C at 1.09 Å", "C1, C4 and C6": "2 O at 1.24 to 1.27 Å (123 to 127° apart) and 1 C at 1.50 to 1.54 Å", "C2 and C5": "3 C at 1.39 to 1.51 Å", "C3": "1 H at 1.09 Å and 2 C at 1.39 Å (C–C–C 121°)", "O1 and O4": "2 H at 0.97 to 0.98 Å (108 to 110° apart) and 1 Eu at 2.39 to 2.41 Å", "O2, O3, O5, O6, O7 and O8": "1 C at 1.24 to 1.27 Å and 1 Eu at 2.36 to 2.44 Å"}, "lowest_mixture_of_other_formulas": [{"formula": "H2O", "space_group": "R-3", "share_of_atoms": 0.375, "formation_energy_eV_per_atom": -1.067, "structure_is_from": "the Materials Project"}, {"formula": "Eu2(CO3)3", "space_group": "C2", "share_of_atoms": 0.35, "formation_energy_eV_per_atom": -2.217, "structure_is_by_analogy": true}, {"formula": "C", "share_of_atoms": 0.2}, {"formula": "CO2", "space_group": "Pa-3", "share_of_atoms": 0.075, "formation_energy_eV_per_atom": -1.384, "structure_is_from": "the Materials Project"}], "energy_above_that_mixture_meV_per_atom": 90}, "measured": ["Measured at an unlisted temperature: a = 6.230 Å, b = 8.628 Å, c = 8.961 Å, α = 110.70°, β = 110.27° and γ = 91.49° (Hou et al., CrystEngComm, 2011; COD 7205722). The relaxed volume is 3.6% smaller. In the measured cell, the relaxed fractional coordinates put the farthest atom 0.34 Å from its measured place."], "notes_on_the_results": {"notes": ["The lowest orders that were compared lie within 1 meV per magnetic atom of each other, so in this method the crystal would order only below about 10 K, if at all, unless other pairs of spins couple more strongly.", "The formation energy is relative to distorted bcc Eu (antiferromagnetic in r²SCAN+rVV10), H₂ molecules, graphite and O₂ molecules.", "Its Eu has a moment of about 6 μB, which marks it as trivalent, or nearly so. The real trivalent ion has no moment in its ground state, since its orbital moment, which is left out here, cancels its spin. r²SCAN+rVV10 also puts its one empty majority-spin 4f level at or just above the Fermi level, which closes any real gap or makes it far too narrow.", "The magnetic order is undecided, since the lowest states are too close to rank with confidence.", "The gap depends on the order: in r²SCAN+rVV10 and on the same k-points, another state, with opposed spins and no net moment, has a gap that is 0.06 eV wider.", "The band gap is indirect, from the zone-boundary point k = (0.5, 0, 0) to a point near k = (0.06, −0.42, 0.54). Both edges of the gap belong to the majority spin. The least direct gap within one spin lies at the zone-boundary point k = (0.5, −0.5, 0). Here k is in the reciprocal axes of the conventional cell."]}, "run_times": {"relaxation_and_ground_state": ["The learned potential PET-OMat, first guess at the structure, which DFT may not use (40 atoms): 16 s on 4 vCPUs (Intel Xeon).", "r²SCAN+rVV10 single point, 47 runs (spin-polarised): from 15 s (40 atoms, 48 k-points, light settings) to 66 s (80 atoms, 60 k-points) on 16 vCPUs (AMD EPYC), summing to 26 min.", "r²SCAN+rVV10 relaxation, 4 runs (40 atoms, spin-polarised): from 17 s (48 k-points, 2 steps) to 66 s (48 k-points, 9 steps) on 16 vCPUs (AMD EPYC), summing to 3.2 min.", "r²SCAN+rVV10 single point with band energies, 2 runs (40 atoms, 120 k-points, spin-polarised): 75 s (bands at 83 k-points) and 87 s (bands at 181 k-points) on 16 vCPUs (AMD EPYC).", "Together these used 8.4 vCPU-hours."]}}